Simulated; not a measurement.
{"formula": "BaPdZn2", "space_group": "R3m", "property": "Bader charges", "method": {"name": "r²SCAN, with Bader's analysis of the density", "program": "our DFT code", "known_error": "In our tests on over 100 crystals, our DFT code's and VASP's mean charges of an element differed by 0.01 e in the median, and by about 0.3 e at most, in perchlorates, where our DFT code's match a calculation with all the electrons."}, "notes": ["Sites are numbered by element in the order of the structure's list, and are given only where an element's atoms differ by 0.05 e or more.", "A Bader charge is not an oxidation state: in a salt it's usually smaller, and in an alloy it also counts how the atoms share the space.", "Our own script averages the atoms' charges, and gives any maximum of the density on a bond between two like atoms of a non-metal or metalloid to those atoms.", "Electrons between the atoms, as in an electride, count as an atom's unless the density has a maximum there."], "caution": "The crystal's structure or ground state is in some doubt; see the notes after the results.", "structure": {"cell": {"a": 4.453, "c": 16.987}, "sites": [["Ba", "3a", 0, 0, 0], ["Pd", "3a", 0, 0, 0.1881], ["Zn", "3a", 0, 0, 0.5111], ["Zn", "3a", 0, 0, 0.8116]], "relaxed_in": "r²SCAN", "starting_structure": "a calculated one from the Alexandria database"}, "values": {"mean_charges_e": {"Ba": 1.19, "Pd": -1.01, "Zn": -0.09}, "charges_of_unlike_sites_e": {"Zn1": 0.0, "Zn2": -0.18}, "mean_basin_volumes_Å3": {"Ba": 31.0, "Pd": 25.8, "Zn": 20.2}}, "ground_state": {"method": "r²SCAN", "program": "our DFT code", "energy_above_hull_meV_per_atom": 6, "magnetic_order": "none"}, "notes_on_the_results": {"notes": ["The remaining notes are on the crystal's structure and ground state.", "The crystal lies 6 meV per atom above another structure of this formula, one from OQMD in space group Cmcm."]}, "run_times": {"this_property": ["Our DFT code, r²SCAN single point with Bader charges (4 atoms, 2,560 k-points): 35 s on 4 vCPUs (AMD EPYC)."]}}